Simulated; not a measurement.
{"material": "Ta₃Sn on c-BN(110)", "family": "contacts to nitride semiconductors", "design": {"semiconductor": "c-BN", "face": "(110)", "contact": "Ta3Sn"}, "name": "Ta₃Sn on c-BN(110)", "semiconductor": "c-BN", "semiconductor_face": "(110)", "contact": "Ta3Sn", "contact_structure": "relaxed from COD 4123983", "contact_space_group": "Pm-3n", "spin": "none, so any magnetic order is left out", "terminating_element": null, "segregated_element": null, "method": "Periodic cells of alternating semiconductor and contact, each with two interfaces and its own orientation of the contact, which takes the strain. The learned potential PET-MAD chose each cell's endings and arrangement. Our DFT code then relaxed all but the semiconductor's middle in r²SCAN (PAW, 480 eV). A barrier joins r²SCAN's Fermi level to the bulk's HSE06 band edges through the electrostatic potential in that middle, with spin–orbit coupling in the valence edge. It and the interface energy are means of the cell's two interfaces. The interface energy is against the bulk semiconductor and the strained contact, whose strain energy is the learned potential's, at the chemical potentials given, which are in the middle of any range that is left free, and against the pure element for any added atoms. That with no reservoir has each cell at the potentials that favour it least, of those that the two crystals allow. A relaxation has settled once its forces are under 0.12 eV/Å and the next step promises under 0.03 eV, or once they are under 0.35 eV/Å and two steps have gained under 0.03 eV.", "check_against_measurements": {"summary": "This method failed its comparison with measurements on such contacts. Against published electron barriers of 13 contacts on GaN and AlN, it was 1.16 eV off (root mean square), though studies of n-type and p-type layers differ by more than that among themselves. Within one study, the difference between two contacts was 1.00 eV off, which is worse than the 0.42 eV of predicting none. AlGaN₂, BN, most compounds and interface energies are unchecked. That comparison came before the search was made to favour stoichiometric faces, and a rerun of most of its cases was still worse than predicting none. The calculated gaps of GaN and AlN are 3.15 and 5.61 eV, against a measured 3.43 (Liu et al., MRS Proceedings) and 6.02 (Physical Review B 82, 075208, 2010). So these values are this method's, and aren't known to be a real contact's.", "properties": {}}, "notes": ["every interface is clean and at 0 K; the search lets the outer 3 to 4 Å of each crystal mix, which for a reactive metal can take up most or all of the contact, as that may be only 11 Å thick", "the search is short and can miss the lowest arrangement, and the barriers have no image lowering or band bending", "the k-mesh is shifted to leave out the zone's centre, so states at a band's very edge aren't sampled; a negative barrier means that the Fermi level lies in the band, and its size is rough", "VASP supplied the band edges' small steps from the k-mesh to the true extrema, and the spin–orbit shift", "in choosing the cells, any more or less N than a stoichiometric face has was priced at whichever end of the semiconductor's range of chemical potentials favours it least"], "electron_barrier_eV": 3.05, "hole_barrier_eV": 2.73, "hse06_band_gap_eV": 5.78, "interface_energy_J_per_m2": 3.31, "interface_energy_with_no_reservoir_J_per_m2": 3.59, "values_are": "means over the cells", "cells_without_a_result": 0, "barrier_standard_error_eV": 0.16, "barrier_standard_error_is": "from the 0.27 eV by which such a contact's cells usually scatter", "chemical_potentials_against_the_elements_eV": {"B": -1.32, "N": -1.32, "Ta": -0.08, "Sn": -0.23}, "cells": [{"contact_face": "(110)", "contact_strains_percent": [-3.5, -3.5], "area_angstrom2": 36.9, "formula": "B64N64Sn8Ta22", "electron_barrier_eV": 3.09, "hole_barrier_eV": 2.69, "interface_energy_J_per_m2": 3.36, "k_mesh": [6, 4, 1], "largest_force_eV_per_angstrom": 0.21, "relaxation_settled": true, "thickest_mixed_layer_angstrom": 0.0, "contact_atoms": 30, "contact_atoms_over_3.6_angstrom_from_the_semiconductors": 22, "structure_from_the_learned_potential": {"lattice_angstrom": [[5.11, 0.0, 0.0], [0.0, 7.227, 0.0], [1.268, 1.78, 36.603]], "species": ["Ta", "Ta", "Ta", "Ta", "Sn", "Sn", "Ta", "Ta", "N", "N", "B", "N", "B", "N", "B", "B", "B", "B", "N", "N", "N", "N", "B", "B", "N", "N", "B", "B", "N", "N", "B", "B", "B", "B", "N", "N", "N", "N", "B", "B", "N", "B", "B", "B", "B", "N", "N", "N", "N", "N", "N", "N", "B", "B", "B", "B", "N", "N", "N", "N", "B", "B", "B", "B", "N", "N", "N", "N", "B", "B", "B", "B", "N", "N", "N", "N", "B", "B", "B", "B", "N", "N", "N", "N", "B", "B", "B", "B", "N", "N", "N", "N", "B", "B", "B", "B", "B", "N", "B", "N", "N", "B", "N", "B", "B", "N", "N", "B", "N", "N", "B", "B", "B", "B", "N", "N", "B", "B", "N", "N", "B", "B", "N", "N", "N", "B", "N", "B", "B", "B", "N", "B", "N", "B", "N", "N", "Ta", "Ta", "Sn", "Sn", "Ta", "Ta", "Ta", "Ta", "Ta", "Ta", "Sn", "Sn", "Ta", "Ta", "Ta", "Ta", "Ta", "Ta", "Sn", "Sn", "Ta", "Ta"], "cartesian_positions_angstrom": [[3.844, 4.931, -14.33], [1.286, 4.932, -14.33], [0.008, 2.338, -13.586], [2.564, 0.326, -13.579], [5.118, 6.926, -12.451], [2.562, 2.936, -12.435], [2.561, 5.616, -11.537], [0.007, 4.203, -11.433], [5.111, 2.655, -9.636], [2.557, 6.28, -9.566], [1.243, 5.466, -9.554], [2.556, 2.599, -9.558], [3.871, 5.463, -9.548], [5.111, 6.287, -9.518], [3.826, 1.97, -9.325], [1.287, 1.97, -9.323], [2.556, -0.014, -8.336], [5.109, 7.201, -8.334], [1.27, 0.873, -8.33], [3.84, 0.875, -8.33], [1.28, 4.483, -8.313], [3.832, 4.483, -8.305], [2.554, 3.612, -8.299], [5.113, 3.633, -8.266], [2.555, 6.316, -7.039], [5.109, 2.694, -7.018], [3.829, 5.411, -7.014], [1.281, 5.409, -7.022], [5.108, 6.31, -7.022], [2.552, 2.692, -7.008], [1.278, 1.795, -6.99], [3.829, 1.796, -6.989], [2.555, -0.016, -5.746], [5.108, -0.016, -5.739], [1.278, 0.887, -5.749], [3.829, 0.887, -5.748], [1.28, 4.508, -5.751], [3.833, 4.509, -5.747], [2.557, 3.61, -5.732], [5.112, 3.611, -5.729], [2.557, 6.323, -4.471], [3.834, 5.416, -4.462], [1.281, 5.416, -4.465], [1.279, 1.802, -4.46], [3.834, 1.803, -4.46], [2.555, 2.71, -4.466], [5.111, 6.32, -4.466], [5.111, 2.709, -4.467], [3.832, 4.517, -3.194], [3.832, 0.903, -3.194], [1.278, 4.517, -3.194], [1.278, 0.903, -3.194], [0.0, 0.0, -3.194], [0.0, 3.613, -3.194], [2.555, 0.0, -3.194], [2.555, 3.613, -3.194], [0.0, 6.323, -1.916], [0.0, 2.71, -1.916], [2.555, 6.323, -1.916], [2.555, 2.71, -1.916], [1.278, 1.807, -1.916], [1.278, 5.42, -1.916], [3.832, 1.807, -1.916], [3.832, 5.42, -1.916], [1.278, 0.903, -0.639], [1.278, 4.517, -0.639], [3.832, 0.903, -0.639], [3.832, 4.517, -0.639], [2.555, 3.613, -0.639], [2.555, 7.227, -0.639], [5.11, 3.613, -0.639], [5.11, 7.227, -0.639], [2.555, 2.71, 0.639], [2.555, 6.323, 0.639], [0.0, 2.71, 0.639], [0.0, 6.323, 0.639], [3.832, 5.42, 0.639], [3.832, 1.807, 0.639], [1.278, 5.42, 0.639], [1.278, 1.807, 0.639], [3.832, 4.517, 1.916], [3.832, 0.903, 1.916], [1.278, 4.517, 1.916], [1.278, 0.903, 1.916], [0.0, 0.0, 1.916], [0.0, 3.613, 1.916], [2.555, 0.0, 1.916], [2.555, 3.613, 1.916], [0.0, 6.323, 3.194], [0.0, 2.71, 3.194], [2.555, 6.323, 3.194], [2.555, 2.71, 3.194], [1.278, 1.807, 3.194], [1.278, 5.42, 3.194], [3.832, 1.807, 3.194], [3.832, 5.42, 3.194], [-0.001, 3.613, 4.453], [1.273, 4.513, 4.464], [2.55, -0.005, 4.463], [3.832, 4.516, 4.469], [1.278, 0.905, 4.466], [2.554, 3.616, 4.459], [3.831, 0.898, 4.466], [0.006, -0.005, 4.46], [1.278, 5.417, 5.728], [0.003, 2.704, 5.745], [2.549, 6.318, 5.746], [3.831, 5.425, 5.729], [0.003, 6.318, 5.748], [2.557, 2.702, 5.747], [3.835, 1.795, 5.739], [1.282, 1.795, 5.741], [0.007, 3.614, 6.986], [2.555, 3.61, 6.994], [1.279, 4.511, 7.01], [3.836, 0.893, 7.018], [2.56, -0.01, 7.016], [0.007, -0.004, 7.014], [3.836, 4.509, 7.015], [1.285, 0.9, 7.038], [3.838, 5.451, 8.261], [1.284, 5.43, 8.296], [0.01, 6.296, 8.302], [2.557, 6.294, 8.306], [5.109, 2.687, 8.322], [3.838, 1.787, 8.329], [2.568, 2.685, 8.335], [1.285, 1.795, 8.343], [0.007, 3.77, 9.33], [2.551, 3.78, 9.331], [3.839, 0.887, 9.515], [5.076, 0.058, 9.549], [1.274, 4.413, 9.551], [2.603, 0.058, 9.548], [1.284, 0.865, 9.574], [3.839, 4.474, 9.632], [3.84, 5.993, 11.437], [1.282, 0.187, 11.538], [1.284, 4.73, 12.434], [3.835, 1.471, 12.443], [1.28, 2.112, 13.575], [3.837, 4.114, 13.584], [0.003, 6.708, 14.347], [2.558, 6.707, 14.348], [1.278, 4.038, 15.37], [3.835, 2.178, 15.371], [1.279, 1.27, 16.37], [3.834, 4.943, 16.378], [3.833, 0.437, 17.4], [1.279, 5.776, 17.399], [0.003, 3.102, 18.306], [2.558, 3.103, 18.306], [1.277, 0.439, 19.206], [3.834, 5.773, 19.208], [1.278, 4.951, 20.232], [3.832, 1.262, 20.24], [3.833, 4.029, 21.23], [1.278, 2.186, 21.228]]}, "structure_relaxed_in_r2scan": {"lattice_angstrom": [[5.11, 0.0, 0.0], [0.0, 7.227, 0.0], [1.277, 1.799, 36.704]], "species": ["Ta", "Ta", "Ta", "Ta", "Sn", "Sn", "Ta", "Ta", "N", "N", "B", "N", "B", "N", "B", "B", "B", "B", "N", "N", "N", "N", "B", "B", "N", "N", "B", "B", "N", "N", "B", "B", "B", "B", "N", "N", "N", "N", "B", "B", "N", "B", "B", "B", "B", "N", "N", "N", "N", "N", "N", "N", "B", "B", "B", "B", "N", "N", "N", "N", "B", "B", "B", "B", "N", "N", "N", "N", "B", "B", "B", "B", "N", "N", "N", "N", "B", "B", "B", "B", "N", "N", "N", "N", "B", "B", "B", "B", "N", "N", "N", "N", "B", "B", "B", "B", "B", "N", "B", "N", "N", "B", "N", "B", "B", "N", "N", "B", "N", "N", "B", "B", "B", "B", "N", "N", "B", "B", "N", "N", "B", "B", "N", "N", "N", "B", "N", "B", "B", "B", "N", "B", "N", "B", "N", "N", "Ta", "Ta", "Sn", "Sn", "Ta", "Ta", "Ta", "Ta", "Ta", "Ta", "Sn", "Sn", "Ta", "Ta", "Ta", "Ta", "Ta", "Ta", "Sn", "Sn", "Ta", "Ta"], "cartesian_positions_angstrom": [[3.825, 4.946, -14.447], [1.286, 4.947, -14.448], [0.0, 2.364, -13.579], [2.556, 0.314, -13.613], [5.11, 6.869, -12.448], [2.555, 2.989, -12.464], [2.555, 5.624, -11.578], [0.0, 4.182, -11.435], [5.11, 2.678, -9.631], [2.556, 6.299, -9.597], [1.229, 5.498, -9.57], [2.555, 2.623, -9.548], [3.881, 5.497, -9.57], [5.11, 6.34, -9.505], [3.825, 1.97, -9.341], [1.285, 1.971, -9.341], [2.555, -0.004, -8.365], [5.11, 7.218, -8.319], [1.272, 0.896, -8.316], [3.839, 0.896, -8.314], [1.278, 4.503, -8.317], [3.834, 4.502, -8.317], [2.555, 3.638, -8.326], [5.111, 3.647, -8.293], [2.555, 6.322, -7.046], [5.11, 2.711, -7.02], [3.836, 5.422, -7.031], [1.274, 5.422, -7.032], [5.11, 6.322, -7.008], [2.554, 2.712, -7.01], [1.28, 1.813, -6.996], [3.829, 1.813, -6.995], [2.554, -0.008, -5.759], [5.111, -0.009, -5.746], [1.279, 0.9, -5.745], [3.831, 0.898, -5.745], [1.277, 4.519, -5.745], [3.832, 4.517, -5.745], [2.554, 3.618, -5.742], [5.11, 3.619, -5.743], [2.555, 6.323, -4.472], [3.832, 5.421, -4.471], [1.278, 5.421, -4.47], [1.278, 1.806, -4.467], [3.832, 1.804, -4.467], [2.556, 2.707, -4.466], [5.111, 6.323, -4.464], [5.109, 2.708, -4.469], [3.832, 4.517, -3.194], [3.832, 0.903, -3.194], [1.278, 4.517, -3.194], [1.278, 0.903, -3.194], [0.0, 0.0, -3.194], [0.0, 3.613, -3.194], [2.555, 0.0, -3.194], [2.555, 3.613, -3.194], [0.0, 6.323, -1.916], [0.0, 2.71, -1.916], [2.555, 6.323, -1.916], [2.555, 2.71, -1.916], [1.278, 1.807, -1.916], [1.278, 5.42, -1.916], [3.832, 1.807, -1.916], [3.832, 5.42, -1.916], [1.278, 0.903, -0.639], [1.278, 4.517, -0.639], [3.832, 0.903, -0.639], [3.832, 4.517, -0.639], [2.555, 3.613, -0.639], [2.555, 7.227, -0.639], [5.11, 3.613, -0.639], [5.11, 7.227, -0.639], [2.555, 2.71, 0.639], [2.555, 6.323, 0.639], [0.0, 2.71, 0.639], [0.0, 6.323, 0.639], [3.832, 5.42, 0.639], [3.832, 1.807, 0.639], [1.278, 5.42, 0.639], [1.278, 1.807, 0.639], [3.832, 4.517, 1.916], [3.832, 0.903, 1.916], [1.278, 4.517, 1.916], [1.278, 0.903, 1.916], [0.0, 0.0, 1.916], [0.0, 3.613, 1.916], [2.555, 0.0, 1.916], [2.555, 3.613, 1.916], [0.0, 6.323, 3.194], [0.0, 2.71, 3.194], [2.555, 6.323, 3.194], [2.555, 2.71, 3.194], [1.278, 1.807, 3.194], [1.278, 5.42, 3.194], [3.832, 1.807, 3.194], [3.832, 5.42, 3.194], [0.002, 3.615, 4.465], [1.279, 4.518, 4.468], [2.554, 0.004, 4.469], [3.834, 4.518, 4.472], [1.279, 0.91, 4.476], [2.555, 3.614, 4.466], [3.833, 0.904, 4.465], [0.003, 0.005, 4.47], [1.28, 5.432, 5.74], [-0.0, 2.711, 5.744], [2.56, 6.329, 5.746], [3.834, 5.427, 5.745], [-0.0, 6.328, 5.745], [2.554, 2.71, 5.746], [3.833, 1.802, 5.744], [1.276, 1.805, 5.762], [0.007, 3.623, 6.995], [2.549, 3.62, 6.998], [1.279, 4.524, 7.004], [3.833, 0.904, 7.004], [2.558, 0.004, 7.034], [-0.001, 0.004, 7.033], [3.831, 4.515, 7.019], [1.279, 0.903, 7.045], [3.834, 5.45, 8.293], [1.28, 5.442, 8.325], [0.001, 6.306, 8.316], [2.558, 6.308, 8.318], [5.103, 2.702, 8.311], [3.834, 1.795, 8.321], [2.563, 2.701, 8.315], [1.277, 1.804, 8.362], [0.008, 3.775, 9.338], [2.548, 3.775, 9.341], [3.834, 0.916, 9.508], [5.063, 0.076, 9.568], [1.278, 4.428, 9.548], [2.605, 0.076, 9.57], [1.28, 0.878, 9.594], [3.834, 4.48, 9.63], [3.834, 5.982, 11.434], [1.279, 0.2, 11.575], [1.279, 4.79, 12.462], [3.834, 1.443, 12.447], [1.279, 2.115, 13.611], [3.833, 4.164, 13.577], [0.008, 6.747, 14.444], [2.548, 6.748, 14.444], [1.278, 4.069, 15.366], [3.833, 2.225, 15.352], [1.278, 1.323, 16.422], [3.833, 4.959, 16.421], [3.833, 0.467, 17.447], [1.278, 5.823, 17.444], [0.0, 3.145, 18.35], [2.555, 3.145, 18.35], [1.278, 0.466, 19.254], [3.832, 5.822, 19.257], [1.278, 4.958, 20.28], [3.833, 1.323, 20.28], [3.832, 4.069, 21.335], [1.278, 2.224, 21.35]]}}, {"contact_face": "(100)", "contact_strains_percent": [2.4, -3.5], "area_angstrom2": 55.4, "formula": "B90N92Sn14Ta40", "electron_barrier_eV": 3.03, "hole_barrier_eV": 2.75, "interface_energy_J_per_m2": 3.18, "k_mesh": [6, 4, 1], "largest_force_eV_per_angstrom": 0.12, "relaxation_settled": true, "thickest_mixed_layer_angstrom": 0.0, "contact_atoms": 54, "contact_atoms_over_3.6_angstrom_from_the_semiconductors": 40, "structure_from_the_learned_potential": {"lattice_angstrom": [[5.11, 0.0, 0.0], [0.0, 10.84, 0.0], [-2.571, 0.011, 37.827]], "species": ["Ta", "Sn", "Ta", "Ta", "Sn", "Ta", "Ta", "Ta", "Sn", "Ta", "Ta", "Ta", "Ta", "Sn", "N", "B", "N", "N", "N", "N", "B", "B", "N", "N", "B", "B", "B", "N", "N", "B", "B", "N", "N", "N", "B", "B", "B", "B", "N", "N", "N", "N", "B", "B", "B", "N", "B", "B", "N", "N", "B", "B", "B", "N", "N", "B", "B", "N", "N", "B", "N", "B", "N", "B", "B", "B", "B", "N", "N", "B", "N", "N", "N", "N", "B", "N", "N", "N", "N", "N", "N", "B", "B", "B", "B", "B", "B", "N", "N", "N", "N", "N", "N", "B", "B", "B", "B", "B", "B", "N", "N", "N", "N", "N", "N", "B", "B", "B", "B", "B", "B", "N", "N", "N", "N", "N", "N", "B", "B", "B", "B", "B", "B", "N", "N", "N", "N", "N", "N", "B", "B", "B", "B", "B", "B", "N", "N", "N", "N", "N", "N", "B", "B", "B", "B", "B", "B", "N", "B", "B", "B", "N", "B", "N", "N", "N", "B", "N", "B", "B", "N", "N", "N", "B", "B", "N", "B", "B", "B", "N", "N", "N", "B", "B", "N", "B", "N", "B", "N", "B", "B", "N", "N", "B", "B", "B", "N", "N", "B", "B", "N", "N", "N", "N", "B", "N", "Sn", "Ta", "Ta", "Ta", "Ta", "Sn", "Ta", "Ta", "Ta", "Sn", "Ta", "Ta", "Sn", "Ta", "Ta", "Ta", "Sn", "Sn", "Ta", "Ta", "Ta", "Ta", "Ta", "Ta", "Ta", "Ta", "Ta", "Ta", "Sn", "Sn", "Ta", "Ta", "Sn", "Sn", "Ta", "Ta", "Ta", "Ta", "Ta", "Ta"], "cartesian_positions_angstrom": [[1.282, 5.787, -14.358], [3.837, 7.132, -14.342], [1.284, 3.054, -14.341], [1.283, 0.364, -14.229], [3.839, 1.688, -14.252], [1.282, 8.52, -14.086], [3.834, 4.455, -12.946], [3.837, 9.696, -12.758], [1.281, 4.452, -11.841], [0.001, 6.979, -11.726], [2.562, 6.982, -11.727], [2.582, 1.954, -11.602], [5.095, 1.951, -11.602], [1.284, 10.19, -11.523], [3.837, 8.435, -11.008], [3.836, 9.08, -9.631], [2.552, 2.633, -9.572], [5.105, 6.323, -9.572], [0.005, 2.636, -9.571], [2.561, 6.322, -9.57], [3.834, 1.809, -9.528], [1.279, 1.818, -9.508], [0.038, 9.863, -9.488], [2.521, 9.86, -9.486], [1.277, 5.551, -9.461], [3.834, 5.591, -9.387], [1.278, 9.17, -9.211], [3.833, 4.499, -8.368], [1.281, 4.496, -8.366], [2.558, 3.591, -8.356], [0.003, 3.596, -8.357], [3.83, 8.126, -8.297], [3.834, 0.859, -8.306], [1.28, 0.87, -8.289], [5.111, -0.011, -8.29], [2.558, -0.009, -8.293], [5.088, 7.237, -8.267], [2.574, 7.238, -8.267], [1.276, 8.072, -8.245], [2.554, 2.704, -7.047], [5.112, 2.707, -7.05], [5.11, 6.308, -7.018], [3.833, 1.802, -7.028], [1.279, 1.807, -7.023], [1.28, 5.412, -7.009], [2.563, 6.306, -7.02], [3.837, 9.035, -6.999], [3.838, 5.416, -6.996], [2.552, 9.929, -6.998], [0.005, 9.93, -6.994], [1.277, 9.034, -6.941], [2.556, 3.604, -5.76], [-0.005, 3.607, -5.761], [3.83, 4.509, -5.762], [1.274, 4.504, -5.762], [5.111, 7.222, -5.727], [-0.004, 0.013, -5.734], [1.276, 0.917, -5.75], [3.827, 0.915, -5.751], [2.554, 0.01, -5.734], [3.839, 8.126, -5.739], [2.564, 7.224, -5.727], [1.28, 8.118, -5.723], [3.836, 5.414, -4.47], [3.837, 1.815, -4.472], [1.284, 1.813, -4.467], [1.275, 5.415, -4.474], [0.005, 2.713, -4.479], [2.559, 2.713, -4.475], [3.836, 9.042, -4.463], [2.556, 6.313, -4.468], [0.001, 9.942, -4.47], [5.108, 6.318, -4.468], [2.556, 9.939, -4.47], [1.278, 9.04, -4.456], [3.832, 4.517, -3.194], [3.832, 8.13, -3.194], [3.832, 0.903, -3.194], [1.278, 4.517, -3.194], [1.278, 8.13, -3.194], [1.278, 0.903, -3.194], [0.0, 7.227, -3.194], [0.0, 0.0, -3.194], [0.0, 3.613, -3.194], [2.555, 7.227, -3.194], [2.555, 0.0, -3.194], [2.555, 3.613, -3.194], [0.0, 6.323, -1.916], [0.0, 9.936, -1.916], [0.0, 2.71, -1.916], [2.555, 6.323, -1.916], [2.555, 9.936, -1.916], [2.555, 2.71, -1.916], [1.278, 9.033, -1.916], [1.278, 1.807, -1.916], [1.278, 5.42, -1.916], [3.832, 9.033, -1.916], [3.832, 1.807, -1.916], [3.832, 5.42, -1.916], [1.278, 8.13, -0.639], [1.278, 0.903, -0.639], [1.278, 4.517, -0.639], [3.832, 8.13, -0.639], [3.832, 0.903, -0.639], [3.832, 4.517, -0.639], [2.555, 0.0, -0.639], [2.555, 3.613, -0.639], [2.555, 7.227, -0.639], [5.11, 0.0, -0.639], [5.11, 3.613, -0.639], [5.11, 7.227, -0.639], [2.555, 9.936, 0.639], [2.555, 2.71, 0.639], [2.555, 6.323, 0.639], [0.0, 9.936, 0.639], [0.0, 2.71, 0.639], [0.0, 6.323, 0.639], [3.832, 1.807, 0.639], [3.832, 5.42, 0.639], [3.832, 9.033, 0.639], [1.278, 1.807, 0.639], [1.278, 5.42, 0.639], [1.278, 9.033, 0.639], [3.832, 0.903, 1.916], [3.832, 4.517, 1.916], [3.832, 8.13, 1.916], [1.278, 0.903, 1.916], [1.278, 4.517, 1.916], [1.278, 8.13, 1.916], [0.0, 3.613, 1.916], [0.0, 7.227, 1.916], [0.0, 0.0, 1.916], [2.555, 3.613, 1.916], [2.555, 7.227, 1.916], [2.555, 0.0, 1.916], [0.0, 2.71, 3.194], [0.0, 6.323, 3.194], [0.0, 9.936, 3.194], [2.555, 2.71, 3.194], [2.555, 6.323, 3.194], [2.555, 9.936, 3.194], [1.278, 5.42, 3.194], [1.278, 9.033, 3.194], [1.278, 1.807, 3.194], [3.832, 5.42, 3.194], [3.832, 9.033, 3.194], [3.832, 1.807, 3.194], [3.836, 8.113, 4.458], [2.556, 7.219, 4.454], [0.002, 0.006, 4.457], [5.119, 7.218, 4.46], [3.832, 0.906, 4.476], [2.553, 0.004, 4.463], [1.282, 8.116, 4.472], [1.276, 0.907, 4.479], [1.282, 4.506, 4.487], [-0.0, 3.608, 4.481], [3.83, 4.512, 4.49], [2.56, 3.601, 4.48], [3.836, 9.045, 5.674], [0.002, 9.937, 5.722], [2.556, 9.934, 5.728], [2.548, 6.318, 5.743], [1.278, 5.421, 5.734], [1.279, 9.032, 5.737], [0.006, 6.315, 5.749], [3.833, 1.811, 5.751], [3.832, 5.427, 5.743], [1.279, 1.8, 5.763], [0.004, 2.717, 5.773], [2.552, 2.718, 5.777], [3.835, 8.085, 6.975], [2.543, 7.243, 6.992], [0.018, 7.244, 6.992], [3.83, 0.872, 7.02], [0.001, -0.005, 7.018], [1.28, 8.114, 7.027], [2.558, -0.009, 7.02], [1.283, 0.858, 7.046], [2.556, 3.61, 7.082], [0.0, 3.611, 7.078], [3.832, 4.506, 7.096], [1.278, 4.505, 7.104], [3.83, 9.168, 7.952], [1.273, 5.598, 8.12], [3.833, 5.554, 8.193], [5.066, 9.868, 8.214], [2.59, 9.865, 8.216], [3.832, 1.831, 8.228], [1.278, 1.828, 8.25], [2.559, 2.644, 8.285], [0.0, 6.332, 8.293], [2.55, 6.326, 8.292], [5.105, 2.644, 8.282], [1.273, 9.087, 8.349], [1.28, 8.447, 9.729], [3.828, 10.19, 10.251], [2.535, 1.951, 10.319], [0.02, 1.954, 10.317], [0.005, 6.984, 10.443], [2.552, 6.984, 10.444], [3.83, 4.455, 10.553], [1.273, 9.701, 11.482], [1.274, 4.456, 11.656], [3.832, 8.524, 12.805], [1.273, 1.695, 12.97], [3.828, 0.371, 12.953], [3.828, 3.061, 13.056], [1.276, 7.137, 13.059], [3.83, 5.791, 13.074], [1.275, 9.845, 14.201], [1.275, 4.428, 14.28], [3.829, 9.818, 15.584], [3.83, 4.406, 15.663], [2.558, 7.121, 15.639], [2.559, 1.682, 15.603], [-0.007, 7.125, 15.637], [-0.008, 1.685, 15.604], [1.274, 9.829, 16.948], [1.274, 4.408, 16.967], [3.827, 8.502, 18.273], [3.827, 3.062, 18.271], [3.824, 0.323, 18.273], [3.825, 5.756, 18.272], [1.272, 7.123, 18.273], [1.271, 1.698, 18.274], [1.273, 9.831, 19.6], [1.272, 4.411, 19.578], [3.828, 9.822, 20.964], [3.827, 4.408, 20.88], [2.555, 7.124, 20.909], [2.556, 1.686, 20.944], [-0.011, 7.127, 20.908], [-0.01, 1.688, 20.944], [1.272, 9.849, 22.348], [1.272, 4.434, 22.264]]}, "structure_relaxed_in_r2scan": {"lattice_angstrom": [[5.11, 0.0, 0.0], [0.0, 10.84, 0.0], [-2.559, 0.006, 37.933]], "species": ["Ta", "Sn", "Ta", "Ta", "Sn", "Ta", "Ta", "Ta", "Sn", "Ta", "Ta", "Ta", "Ta", "Sn", "N", "B", "N", "N", "N", "N", "B", "B", "N", "N", "B", "B", "B", "N", "N", "B", "B", "N", "N", "N", "B", "B", "B", "B", "N", "N", "N", "N", "B", "B", "B", "N", "B", "B", "N", "N", "B", "B", "B", "N", "N", "B", "B", "N", "N", "B", "N", "B", "N", "B", "B", "B", "B", "N", "N", "B", "N", "N", "N", "N", "B", "N", "N", "N", "N", "N", "N", "B", "B", "B", "B", "B", "B", "N", "N", "N", "N", "N", "N", "B", "B", "B", "B", "B", "B", "N", "N", "N", "N", "N", "N", "B", "B", "B", "B", "B", "B", "N", "N", "N", "N", "N", "N", "B", "B", "B", "B", "B", "B", "N", "N", "N", "N", "N", "N", "B", "B", "B", "B", "B", "B", "N", "N", "N", "N", "N", "N", "B", "B", "B", "B", "B", "B", "N", "B", "B", "B", "N", "B", "N", "N", "N", "B", "N", "B", "B", "N", "N", "N", "B", "B", "N", "B", "B", "B", "N", "N", "N", "B", "B", "N", "B", "N", "B", "N", "B", "B", "N", "N", "B", "B", "B", "N", "N", "B", "B", "N", "N", "N", "N", "B", "N", "Sn", "Ta", "Ta", "Ta", "Ta", "Sn", "Ta", "Ta", "Ta", "Sn", "Ta", "Ta", "Sn", "Ta", "Ta", "Ta", "Sn", "Sn", "Ta", "Ta", "Ta", "Ta", "Ta", "Ta", "Ta", "Ta", "Ta", "Ta", "Sn", "Sn", "Ta", "Ta", "Sn", "Sn", "Ta", "Ta", "Ta", "Ta", "Ta", "Ta"], "cartesian_positions_angstrom": [[1.278, 5.785, -14.434], [3.833, 7.122, -14.346], [1.279, 3.094, -14.384], [1.278, 0.364, -14.336], [3.834, 1.704, -14.265], [1.278, 8.538, -14.049], [3.833, 4.429, -12.924], [3.834, 9.602, -12.755], [1.278, 4.492, -11.84], [-0.013, 6.991, -11.706], [2.57, 6.991, -11.706], [2.585, 2.031, -11.605], [5.082, 2.03, -11.605], [1.279, 10.322, -11.547], [3.833, 8.486, -10.993], [3.833, 9.111, -9.625], [2.558, 2.646, -9.55], [5.11, 6.35, -9.554], [-0.001, 2.647, -9.55], [2.556, 6.35, -9.554], [3.833, 1.817, -9.53], [1.278, 1.849, -9.482], [0.041, 9.882, -9.494], [2.515, 9.883, -9.494], [1.278, 5.57, -9.498], [3.833, 5.607, -9.421], [1.278, 9.17, -9.255], [3.833, 4.518, -8.376], [1.278, 4.518, -8.37], [2.552, 3.619, -8.377], [0.004, 3.619, -8.376], [3.833, 8.133, -8.293], [3.833, 0.863, -8.31], [1.278, 0.885, -8.292], [5.113, -0.002, -8.303], [2.553, -0.001, -8.303], [5.093, 7.26, -8.284], [2.573, 7.261, -8.284], [1.278, 8.101, -8.251], [2.558, 2.724, -7.047], [5.107, 2.722, -7.046], [5.107, 6.319, -7.02], [3.832, 1.808, -7.045], [1.278, 1.819, -7.033], [1.278, 5.425, -7.034], [2.559, 6.321, -7.019], [3.833, 9.04, -7.018], [3.833, 5.426, -7.018], [2.555, 9.939, -6.99], [0.001, 9.939, -6.99], [1.278, 9.051, -6.962], [2.554, 3.613, -5.765], [0.001, 3.612, -5.765], [3.833, 4.514, -5.762], [1.277, 4.519, -5.764], [5.107, 7.225, -5.736], [-0.001, 0.011, -5.739], [1.277, 0.918, -5.746], [3.833, 0.915, -5.748], [2.556, 0.012, -5.739], [3.833, 8.127, -5.74], [2.558, 7.226, -5.736], [1.277, 8.126, -5.727], [3.833, 5.416, -4.47], [3.832, 1.811, -4.473], [1.278, 1.812, -4.471], [1.277, 5.418, -4.471], [-0.001, 2.714, -4.476], [2.555, 2.716, -4.477], [3.832, 9.036, -4.466], [2.557, 6.318, -4.47], [-0.001, 9.94, -4.464], [5.108, 6.319, -4.47], [2.556, 9.941, -4.464], [1.278, 9.038, -4.457], [3.832, 4.517, -3.194], [3.832, 8.13, -3.194], [3.832, 0.903, -3.194], [1.278, 4.517, -3.194], [1.278, 8.13, -3.194], [1.278, 0.903, -3.194], [0.0, 7.227, -3.194], [0.0, 0.0, -3.194], [0.0, 3.613, -3.194], [2.555, 7.227, -3.194], [2.555, 0.0, -3.194], [2.555, 3.613, -3.194], [0.0, 6.323, -1.916], [0.0, 9.936, -1.916], [0.0, 2.71, -1.916], [2.555, 6.323, -1.916], [2.555, 9.936, -1.916], [2.555, 2.71, -1.916], [1.278, 9.033, -1.916], [1.278, 1.807, -1.916], [1.278, 5.42, -1.916], [3.832, 9.033, -1.916], [3.832, 1.807, -1.916], [3.832, 5.42, -1.916], [1.278, 8.13, -0.639], [1.278, 0.903, -0.639], [1.278, 4.517, -0.639], [3.832, 8.13, -0.639], [3.832, 0.903, -0.639], [3.832, 4.517, -0.639], [2.555, 0.0, -0.639], [2.555, 3.613, -0.639], [2.555, 7.227, -0.639], [5.11, 0.0, -0.639], [5.11, 3.613, -0.639], [5.11, 7.227, -0.639], [2.555, 9.936, 0.639], [2.555, 2.71, 0.639], [2.555, 6.323, 0.639], [0.0, 9.936, 0.639], [0.0, 2.71, 0.639], [0.0, 6.323, 0.639], [3.832, 1.807, 0.639], [3.832, 5.42, 0.639], [3.832, 9.033, 0.639], [1.278, 1.807, 0.639], [1.278, 5.42, 0.639], [1.278, 9.033, 0.639], [3.832, 0.903, 1.916], [3.832, 4.517, 1.916], [3.832, 8.13, 1.916], [1.278, 0.903, 1.916], [1.278, 4.517, 1.916], [1.278, 8.13, 1.916], [0.0, 3.613, 1.916], [0.0, 7.227, 1.916], [0.0, 0.0, 1.916], [2.555, 3.613, 1.916], [2.555, 7.227, 1.916], [2.555, 0.0, 1.916], [0.0, 2.71, 3.194], [0.0, 6.323, 3.194], [0.0, 9.936, 3.194], [2.555, 2.71, 3.194], [2.555, 6.323, 3.194], [2.555, 9.936, 3.194], [1.278, 5.42, 3.194], [1.278, 9.033, 3.194], [1.278, 1.807, 3.194], [3.832, 5.42, 3.194], [3.832, 9.033, 3.194], [3.832, 1.807, 3.194], [3.833, 8.122, 4.457], [2.552, 7.224, 4.462], [0.003, 0.007, 4.465], [5.113, 7.222, 4.463], [3.832, 0.91, 4.469], [2.552, 0.006, 4.466], [1.276, 8.123, 4.466], [1.278, 0.912, 4.472], [1.277, 4.512, 4.482], [-0.0, 3.606, 4.486], [3.834, 4.514, 4.486], [2.556, 3.609, 4.484], [3.833, 9.049, 5.69], [-0.0, 9.937, 5.717], [2.556, 9.937, 5.719], [2.55, 6.319, 5.744], [1.279, 5.422, 5.741], [1.278, 9.038, 5.743], [0.006, 6.317, 5.745], [3.83, 1.816, 5.754], [3.832, 5.425, 5.755], [1.279, 1.806, 5.767], [0.002, 2.718, 5.77], [2.553, 2.724, 5.769], [3.834, 8.099, 6.979], [2.538, 7.26, 7.009], [0.019, 7.259, 7.009], [3.833, 0.884, 7.016], [-0.002, -0.003, 7.028], [1.278, 8.133, 7.02], [2.557, -0.001, 7.028], [1.277, 0.863, 7.035], [2.558, 3.619, 7.099], [-0.003, 3.618, 7.098], [3.832, 4.518, 7.091], [1.277, 4.518, 7.099], [3.832, 9.169, 7.982], [1.278, 5.605, 8.144], [3.833, 5.568, 8.221], [5.069, 9.881, 8.22], [2.596, 9.883, 8.22], [3.832, 1.849, 8.205], [1.278, 1.817, 8.254], [2.553, 2.646, 8.273], [0.001, 6.348, 8.278], [2.554, 6.348, 8.278], [5.112, 2.646, 8.272], [1.278, 9.111, 8.352], [1.278, 8.485, 9.718], [3.832, 10.322, 10.27], [2.526, 2.03, 10.329], [0.029, 2.03, 10.328], [0.014, 6.991, 10.43], [2.541, 6.991, 10.43], [3.832, 4.491, 10.563], [1.277, 9.604, 11.479], [1.278, 4.43, 11.648], [3.833, 8.539, 12.774], [1.277, 1.705, 12.988], [3.832, 0.366, 13.056], [3.832, 3.096, 13.108], [1.278, 7.123, 13.07], [3.833, 5.786, 13.155], [1.276, 9.869, 14.216], [1.277, 4.419, 14.34], [3.831, 9.8, 15.632], [3.832, 4.392, 15.726], [2.56, 7.11, 15.693], [2.568, 1.681, 15.651], [-0.007, 7.112, 15.691], [-0.015, 1.682, 15.65], [1.276, 9.826, 17.0], [1.276, 4.431, 17.032], [3.831, 8.51, 18.329], [3.83, 3.055, 18.328], [3.83, 0.332, 18.327], [3.831, 5.758, 18.327], [1.276, 7.13, 18.328], [1.276, 1.696, 18.328], [1.275, 9.825, 19.656], [1.275, 4.431, 19.624], [3.83, 9.803, 21.023], [3.83, 4.394, 20.93], [2.558, 7.112, 20.963], [2.566, 1.684, 21.006], [-0.008, 7.114, 20.963], [-0.016, 1.685, 21.006], [1.275, 9.875, 22.44], [1.275, 4.423, 22.316]]}}, {"contact_face": "(100)", "contact_strains_percent": [2.4, -3.5], "area_angstrom2": 55.4, "formula": "B90N92Sn12Ta34", "electron_barrier_eV": 3.02, "hole_barrier_eV": 2.76, "interface_energy_J_per_m2": 3.4, "k_mesh": [4, 4, 1], "largest_force_eV_per_angstrom": 0.259, "relaxation_settled": true, "thickest_mixed_layer_angstrom": 0.0, "contact_atoms": 46, "contact_atoms_over_3.6_angstrom_from_the_semiconductors": 30, "structure_from_the_learned_potential": {"lattice_angstrom": [[0.0, 7.227, 0.0], [-7.665, 0.0, 0.0], [-0.784, -3.603, 35.078]], "species": ["Ta", "Sn", "Ta", "Sn", "Ta", "Ta", "Ta", "Ta", "Ta", "Ta", "Sn", "Sn", "Ta", "Ta", "N", "B", "B", "N", "N", "N", "N", "N", "N", "B", "B", "B", "B", "N", "N", "N", "B", "N", "B", "B", "B", "B", "B", "N", "N", "N", "B", "B", "N", "N", "N", "N", "N", "B", "B", "B", "B", "B", "N", "B", "B", "B", "B", "N", "N", "B", "N", "N", "N", "B", "B", "B", "B", "B", "N", "N", "B", "N", "N", "N", "N", "N", "N", "N", "N", "N", "N", "B", "B", "B", "B", "B", "B", "N", "N", "N", "N", "N", "N", "B", "B", "B", "B", "B", "B", "N", "N", "N", "N", "N", "N", "B", "B", "B", "B", "B", "B", "N", "N", "N", "N", "N", "N", "B", "B", "B", "B", "B", "B", "N", "N", "N", "N", "N", "N", "B", "B", "B", "B", "B", "B", "N", "N", "N", "N", "N", "N", "B", "B", "B", "B", "B", "B", "N", "N", "B", "B", "N", "B", "B", "B", "N", "N", "N", "B", "B", "B", "B", "N", "B", "N", "N", "N", "N", "N", "B", "B", "N", "N", "B", "B", "B", "B", "B", "N", "N", "B", "N", "N", "B", "B", "B", "B", "N", "N", "N", "N", "N", "N", "B", "B", "N", "Ta", "Ta", "Sn", "Sn", "Ta", "Ta", "Ta", "Ta", "Ta", "Ta", "Ta", "Sn", "Sn", "Ta", "Ta", "Ta", "Ta", "Ta", "Sn", "Sn", "Ta", "Ta", "Ta", "Ta", "Ta", "Ta", "Sn", "Sn", "Ta", "Ta", "Ta", "Ta"], "cartesian_positions_angstrom": [[-7.53, 0.59, -14.27], [-4.698, 6.905, -14.26], [-1.869, 6.072, -14.197], [-0.904, 3.335, -14.24], [-3.718, 4.197, -14.193], [-5.678, 2.438, -14.172], [-6.732, 5.157, -12.876], [-2.872, 1.624, -12.698], [-5.717, 0.602, -11.749], [-7.554, 2.442, -11.695], [-0.832, 6.999, -11.631], [-4.861, 3.629, -11.53], [-3.626, 6.215, -11.508], [-1.95, 4.025, -11.412], [-3.856, 1.037, -10.966], [-3.799, 1.817, -9.628], [-6.368, 1.855, -9.604], [-5.127, 6.276, -9.58], [-2.522, 2.736, -9.583], [-7.664, 2.704, -9.559], [-5.071, 2.696, -9.527], [-2.59, 6.244, -9.506], [-0.036, 6.23, -9.513], [-1.271, 1.94, -9.464], [-1.305, 5.425, -9.448], [-3.852, 5.454, -9.379], [-6.408, 5.56, -9.37], [-1.284, 0.882, -8.358], [-6.392, 0.881, -8.342], [-3.829, 0.89, -8.319], [-5.106, 0.024, -8.308], [-6.379, 4.494, -8.328], [-7.675, 0.002, -8.311], [-2.571, 0.01, -8.303], [-5.096, 3.585, -8.296], [0.003, 3.611, -8.291], [-2.557, 3.585, -8.277], [-3.839, 4.469, -8.268], [-1.288, 4.474, -8.262], [-5.106, 6.325, -7.031], [-6.385, 1.803, -7.03], [-3.84, 1.802, -7.023], [-5.116, 2.7, -7.028], [-7.663, 2.696, -7.025], [-2.555, 6.324, -7.019], [-0.001, 6.328, -7.02], [-2.564, 2.695, -7.017], [-1.284, 1.809, -7.014], [-6.387, 5.438, -7.0], [-1.278, 5.419, -6.989], [-3.83, 5.421, -6.995], [-5.111, 3.602, -5.748], [-6.388, 0.895, -5.756], [-2.555, 0.001, -5.745], [-5.109, -0.001, -5.746], [0.002, 3.605, -5.744], [-7.666, 0.001, -5.744], [-1.279, 0.9, -5.753], [-6.387, 4.514, -5.754], [-2.554, 3.603, -5.739], [-3.835, 0.895, -5.754], [-3.832, 4.509, -5.745], [-1.277, 4.504, -5.735], [-6.39, 1.804, -4.472], [-3.828, 5.414, -4.464], [-3.836, 1.801, -4.469], [-1.274, 1.806, -4.467], [-6.386, 5.418, -4.465], [-7.664, 2.709, -4.471], [-5.114, 2.705, -4.475], [-1.277, 5.416, -4.466], [0.0, 6.319, -4.473], [-5.108, 6.317, -4.476], [-2.553, 6.321, -4.476], [-2.557, 2.701, -4.474], [-1.278, 4.517, -3.194], [-1.278, 0.903, -3.194], [-6.387, 4.517, -3.194], [-6.387, 0.903, -3.194], [-3.832, 4.517, -3.194], [-3.832, 0.903, -3.194], [0.0, 0.0, -3.194], [0.0, 3.613, -3.194], [-5.11, 0.0, -3.194], [-5.11, 3.613, -3.194], [-2.555, 0.0, -3.194], [-2.555, 3.613, -3.194], [0.0, 6.323, -1.916], [0.0, 2.71, -1.916], [-5.11, 6.323, -1.916], [-5.11, 2.71, -1.916], [-2.555, 6.323, -1.916], [-2.555, 2.71, -1.916], [-6.387, 1.807, -1.916], [-6.387, 5.42, -1.916], [-3.832, 1.807, -1.916], [-3.832, 5.42, -1.916], [-1.278, 1.807, -1.916], [-1.278, 5.42, -1.916], [-6.387, 0.903, -0.639], [-6.387, 4.517, -0.639], [-3.832, 0.903, -0.639], [-3.832, 4.517, -0.639], [-1.278, 0.903, -0.639], [-1.278, 4.517, -0.639], [-5.11, 3.613, -0.639], [-5.11, 7.227, -0.639], [-2.555, 3.613, -0.639], [-2.555, 7.227, -0.639], [0.0, 3.613, -0.639], [0.0, 7.227, -0.639], [-5.11, 2.71, 0.639], [-5.11, 6.323, 0.639], [-2.555, 2.71, 0.639], [-2.555, 6.323, 0.639], [-7.665, 2.71, 0.639], [-7.665, 6.323, 0.639], [-3.832, 5.42, 0.639], [-3.832, 1.807, 0.639], [-1.278, 5.42, 0.639], [-1.278, 1.807, 0.639], [-6.387, 5.42, 0.639], [-6.387, 1.807, 0.639], [-3.832, 4.517, 1.916], [-3.832, 0.903, 1.916], [-1.278, 4.517, 1.916], [-1.278, 0.903, 1.916], [-6.387, 4.517, 1.916], [-6.387, 0.903, 1.916], [-2.555, 0.0, 1.916], [-2.555, 3.613, 1.916], [0.0, 0.0, 1.916], [0.0, 3.613, 1.916], [-5.11, 0.0, 1.916], [-5.11, 3.613, 1.916], [-2.555, 6.323, 3.194], [-2.555, 2.71, 3.194], [0.0, 6.323, 3.194], [0.0, 2.71, 3.194], [-5.11, 6.323, 3.194], [-5.11, 2.71, 3.194], [-1.278, 1.807, 3.194], [-1.278, 5.42, 3.194], [-6.387, 1.807, 3.194], [-6.387, 5.42, 3.194], [-3.832, 1.807, 3.194], [-3.832, 5.42, 3.194], [-6.389, 4.507, 4.465], [-1.273, 4.504, 4.468], [0.007, 3.601, 4.463], [-0.0, -0.001, 4.472], [-6.386, 0.897, 4.484], [-5.109, -0.002, 4.469], [-2.555, 0.004, 4.464], [-2.557, 3.607, 4.476], [-1.279, 0.902, 4.483], [-3.835, 4.511, 4.478], [-3.833, 0.896, 4.479], [-5.111, 3.606, 4.463], [-3.834, 5.429, 5.729], [-6.39, 5.413, 5.711], [-1.274, 5.418, 5.726], [-0.002, 2.694, 5.741], [-1.276, 1.807, 5.741], [-2.554, 6.326, 5.74], [0.003, 6.319, 5.745], [-5.106, 2.698, 5.747], [-2.557, 2.699, 5.762], [-5.116, 6.32, 5.756], [-6.39, 1.798, 5.758], [-3.828, 1.797, 5.751], [-1.278, 4.482, 6.986], [-6.382, 4.479, 6.994], [-0.004, 3.6, 7.004], [-5.116, 3.602, 7.026], [-2.557, 3.625, 7.022], [-7.652, 0.012, 7.036], [-2.547, 0.015, 7.034], [-3.831, 4.497, 7.052], [-6.392, 0.898, 7.056], [-5.12, 0.02, 7.041], [-3.839, 0.884, 7.058], [-1.274, 0.894, 7.074], [-3.807, 5.566, 8.089], [-6.369, 5.46, 8.104], [-1.25, 5.43, 8.174], [-1.282, 1.951, 8.183], [-7.631, 6.241, 8.23], [-2.517, 6.24, 8.23], [-5.152, 2.705, 8.257], [-2.564, 2.706, 8.278], [-0.031, 2.747, 8.314], [-5.093, 6.27, 8.31], [-3.86, 1.854, 8.325], [-6.423, 1.829, 8.356], [-6.371, 1.048, 9.691], [-0.62, 4.04, 10.141], [-6.602, 6.22, 10.228], [-5.367, 3.633, 10.247], [-1.73, 6.993, 10.362], [-2.666, 2.443, 10.417], [-4.506, 0.603, 10.468], [-7.365, 1.627, 11.414], [-3.506, 5.158, 11.594], [-4.546, 2.445, 12.889], [-0.691, 6.08, 12.923], [-6.509, 4.202, 12.913], [-1.663, 3.344, 12.966], [-5.534, 6.914, 12.978], [-2.699, 0.592, 12.996], [-7.435, 1.523, 14.21], [-3.588, 5.133, 14.232], [-4.514, 0.577, 15.577], [-0.677, 4.186, 15.554], [-5.511, 3.322, 15.563], [-1.674, 6.938, 15.591], [-2.671, 2.466, 15.58], [-6.504, 6.078, 15.569], [-7.416, 1.516, 16.891], [-3.596, 5.128, 16.909], [-4.508, 2.463, 18.229], [-0.676, 6.077, 18.22], [-5.503, 6.935, 18.235], [-1.675, 3.324, 18.212], [-6.499, 4.187, 18.219], [-2.671, 0.57, 18.246], [-7.427, 1.52, 19.568], [-3.579, 5.14, 19.587]]}, "structure_relaxed_in_r2scan": {"lattice_angstrom": [[0.0, 7.227, 0.0], [-7.665, 0.0, 0.0], [-0.323, -3.704, 35.162]], "species": ["Ta", "Sn", "Ta", "Sn", "Ta", "Ta", "Ta", "Ta", "Ta", "Ta", "Sn", "Sn", "Ta", "Ta", "N", "B", "B", "N", "N", "N", "N", "N", "N", "B", "B", "B", "B", "N", "N", "N", "B", "N", "B", "B", "B", "B", "B", "N", "N", "N", "B", "B", "N", "N", "N", "N", "N", "B", "B", "B", "B", "B", "N", "B", "B", "B", "B", "N", "N", "B", "N", "N", "N", "B", "B", "B", "B", "B", "N", "N", "B", "N", "N", "N", "N", "N", "N", "N", "N", "N", "N", "B", "B", "B", "B", "B", "B", "N", "N", "N", "N", "N", "N", "B", "B", "B", "B", "B", "B", "N", "N", "N", "N", "N", "N", "B", "B", "B", "B", "B", "B", "N", "N", "N", "N", "N", "N", "B", "B", "B", "B", "B", "B", "N", "N", "N", "N", "N", "N", "B", "B", "B", "B", "B", "B", "N", "N", "N", "N", "N", "N", "B", "B", "B", "B", "B", "B", "N", "N", "B", "B", "N", "B", "B", "B", "N", "N", "N", "B", "B", "B", "B", "N", "B", "N", "N", "N", "N", "N", "B", "B", "N", "N", "B", "B", "B", "B", "B", "N", "N", "B", "N", "N", "B", "B", "B", "B", "N", "N", "N", "N", "N", "N", "B", "B", "N", "Ta", "Ta", "Sn", "Sn", "Ta", "Ta", "Ta", "Ta", "Ta", "Ta", "Ta", "Sn", "Sn", "Ta", "Ta", "Ta", "Ta", "Ta", "Sn", "Sn", "Ta", "Ta", "Ta", "Ta", "Ta", "Ta", "Sn", "Sn", "Ta", "Ta", "Ta", "Ta"], "cartesian_positions_angstrom": [[-7.795, 0.858, -14.391], [-4.988, 7.146, -14.302], [-2.141, 6.369, -14.212], [-1.162, 3.59, -14.224], [-3.942, 4.463, -14.263], [-5.935, 2.741, -14.166], [-6.928, 5.323, -12.805], [-3.064, 1.802, -12.739], [-5.932, 0.91, -11.859], [-7.815, 2.705, -11.599], [-1.01, 7.26, -11.711], [-5.036, 3.734, -11.544], [-3.956, 6.375, -11.582], [-2.176, 4.377, -11.509], [-3.992, 1.143, -11.004], [-3.836, 1.881, -9.66], [-6.388, 1.893, -9.606], [-5.094, 6.255, -9.554], [-2.538, 2.762, -9.592], [-7.676, 2.706, -9.503], [-5.096, 2.743, -9.52], [-2.581, 6.192, -9.609], [0.006, 6.261, -9.522], [-1.292, 1.946, -9.464], [-1.24, 5.444, -9.464], [-3.841, 5.448, -9.384], [-6.393, 5.564, -9.382], [-1.285, 0.887, -8.349], [-6.376, 0.899, -8.338], [-3.819, 0.906, -8.351], [-5.093, 0.033, -8.342], [-6.381, 4.513, -8.298], [-7.649, 0.012, -8.331], [-2.562, 0.014, -8.344], [-5.106, 3.603, -8.296], [0.0, 3.631, -8.293], [-2.551, 3.608, -8.306], [-3.834, 4.484, -8.262], [-1.273, 4.503, -8.27], [-5.099, 6.335, -7.024], [-6.382, 1.806, -7.038], [-3.829, 1.806, -7.042], [-5.109, 2.707, -7.013], [-7.661, 2.71, -7.016], [-2.547, 6.33, -7.04], [0.006, 6.338, -7.006], [-2.545, 2.698, -7.028], [-1.272, 1.808, -7.019], [-6.38, 5.44, -7.001], [-1.267, 5.43, -7.008], [-3.826, 5.428, -7.002], [-5.106, 3.612, -5.744], [-6.383, 0.907, -5.75], [-2.551, 0.003, -5.755], [-5.102, 0.012, -5.755], [0.004, 3.612, -5.74], [-7.659, 0.007, -5.741], [-1.274, 0.903, -5.751], [-6.384, 4.522, -5.741], [-2.553, 3.607, -5.75], [-3.822, 0.907, -5.754], [-3.826, 4.519, -5.74], [-1.277, 4.515, -5.743], [-6.385, 1.808, -4.471], [-3.83, 5.423, -4.466], [-3.831, 1.81, -4.471], [-1.276, 1.808, -4.47], [-6.384, 5.427, -4.463], [-7.663, 2.71, -4.466], [-5.109, 2.713, -4.47], [-1.276, 5.418, -4.468], [-0.001, 6.325, -4.466], [-5.105, 6.331, -4.475], [-2.55, 6.326, -4.474], [-2.552, 2.712, -4.47], [-1.278, 4.517, -3.194], [-1.278, 0.903, -3.194], [-6.387, 4.517, -3.194], [-6.387, 0.903, -3.194], [-3.832, 4.517, -3.194], [-3.832, 0.903, -3.194], [0.0, 0.0, -3.194], [0.0, 3.613, -3.194], [-5.11, 0.0, -3.194], [-5.11, 3.613, -3.194], [-2.555, 0.0, -3.194], [-2.555, 3.613, -3.194], [0.0, 6.323, -1.916], [0.0, 2.71, -1.916], [-5.11, 6.323, -1.916], [-5.11, 2.71, -1.916], [-2.555, 6.323, -1.916], [-2.555, 2.71, -1.916], [-6.387, 1.807, -1.916], [-6.387, 5.42, -1.916], [-3.832, 1.807, -1.916], [-3.832, 5.42, -1.916], [-1.278, 1.807, -1.916], [-1.278, 5.42, -1.916], [-6.387, 0.903, -0.639], [-6.387, 4.517, -0.639], [-3.832, 0.903, -0.639], [-3.832, 4.517, -0.639], [-1.278, 0.903, -0.639], [-1.278, 4.517, -0.639], [-5.11, 3.613, -0.639], [-5.11, 7.227, -0.639], [-2.555, 3.613, -0.639], [-2.555, 7.227, -0.639], [0.0, 3.613, -0.639], [0.0, 7.227, -0.639], [-5.11, 2.71, 0.639], [-5.11, 6.323, 0.639], [-2.555, 2.71, 0.639], [-2.555, 6.323, 0.639], [-7.665, 2.71, 0.639], [-7.665, 6.323, 0.639], [-3.832, 5.42, 0.639], [-3.832, 1.807, 0.639], [-1.278, 5.42, 0.639], [-1.278, 1.807, 0.639], [-6.387, 5.42, 0.639], [-6.387, 1.807, 0.639], [-3.832, 4.517, 1.916], [-3.832, 0.903, 1.916], [-1.278, 4.517, 1.916], [-1.278, 0.903, 1.916], [-6.387, 4.517, 1.916], [-6.387, 0.903, 1.916], [-2.555, 0.0, 1.916], [-2.555, 3.613, 1.916], [0.0, 0.0, 1.916], [0.0, 3.613, 1.916], [-5.11, 0.0, 1.916], [-5.11, 3.613, 1.916], [-2.555, 6.323, 3.194], [-2.555, 2.71, 3.194], [0.0, 6.323, 3.194], [0.0, 2.71, 3.194], [-5.11, 6.323, 3.194], [-5.11, 2.71, 3.194], [-1.278, 1.807, 3.194], [-1.278, 5.42, 3.194], [-6.387, 1.807, 3.194], [-6.387, 5.42, 3.194], [-3.832, 1.807, 3.194], [-3.832, 5.42, 3.194], [-6.392, 4.518, 4.463], [-1.278, 4.517, 4.465], [-0.001, 3.611, 4.466], [-0.002, 0.003, 4.474], [-6.39, 0.901, 4.475], [-5.11, 0.005, 4.473], [-2.56, 0.005, 4.469], [-2.554, 3.606, 4.473], [-1.279, 0.904, 4.476], [-3.832, 4.512, 4.468], [-3.834, 0.908, 4.476], [-5.114, 3.608, 4.47], [-3.833, 5.438, 5.723], [-6.389, 5.427, 5.722], [-1.283, 5.428, 5.733], [-0.008, 2.703, 5.74], [-1.279, 1.807, 5.746], [-2.555, 6.335, 5.736], [-0.003, 6.328, 5.755], [-5.114, 2.7, 5.74], [-2.557, 2.705, 5.752], [-5.114, 6.333, 5.751], [-6.396, 1.802, 5.761], [-3.837, 1.805, 5.764], [-1.283, 4.5, 6.993], [-6.385, 4.488, 6.987], [-0.005, 3.61, 7.02], [-5.114, 3.605, 7.019], [-2.558, 3.633, 7.022], [-7.651, 0.015, 7.063], [-2.56, 0.017, 7.052], [-3.837, 4.52, 7.029], [-6.396, 0.913, 7.074], [-5.12, 0.039, 7.062], [-3.835, 0.9, 7.066], [-1.266, 0.893, 7.078], [-3.821, 5.574, 8.106], [-6.374, 5.462, 8.1], [-1.303, 5.44, 8.191], [-1.268, 1.956, 8.186], [-7.634, 6.212, 8.305], [-2.551, 6.268, 8.246], [-5.131, 2.743, 8.245], [-2.55, 2.707, 8.24], [-0.025, 2.77, 8.309], [-5.118, 6.265, 8.285], [-3.84, 1.893, 8.331], [-6.396, 1.882, 8.379], [-6.272, 1.129, 9.718], [-0.447, 4.302, 10.222], [-6.356, 6.343, 10.292], [-5.23, 3.718, 10.274], [-1.618, 7.193, 10.42], [-2.472, 2.644, 10.35], [-4.354, 0.851, 10.566], [-7.232, 1.765, 11.444], [-3.344, 5.279, 11.562], [-4.362, 2.67, 12.89], [-0.492, 6.298, 12.934], [-6.344, 4.4, 13.002], [-1.468, 3.532, 12.963], [-5.305, 7.085, 13.017], [-2.494, 0.794, 13.115], [-7.199, 1.722, 14.233], [-3.339, 5.347, 14.27], [-4.284, 0.761, 15.634], [-0.438, 4.373, 15.625], [-5.281, 3.518, 15.603], [-1.443, 7.126, 15.646], [-2.467, 2.655, 15.615], [-6.31, 6.278, 15.6], [-7.235, 1.736, 16.935], [-3.389, 5.356, 16.953], [-4.316, 2.656, 18.281], [-0.491, 6.268, 18.268], [-5.348, 7.132, 18.288], [-1.52, 3.51, 18.238], [-6.337, 4.374, 18.257], [-2.522, 0.75, 18.27], [-7.305, 1.727, 19.631], [-3.438, 5.328, 19.653]]}}], "notes_on_the_results": {"notes": ["the search could add or remove atoms at the chemical potentials given, as if from a reservoir, and the interface energy includes what that gained; had the two crystals been their only source, with pure elements left over, the same cells would give 3.59 J/m², or less if those elements reacted in turn"]}, "run_times": ["structure search with the learned potential PET-MAD, 3 runs (158 to 236 atoms): 588 to 1,652 s each on 16 vCPUs (AMD EPYC, Intel Xeon).", "r²SCAN relaxation in our DFT code, 3 runs (158 to 236 atoms): 394 to 2,107 s each on 16 vCPUs (AMD EPYC, Intel Xeon).", "r²SCAN single point in our DFT code (158 atoms): 512 s on 16 vCPUs (AMD EPYC).", "r²SCAN single point in our DFT code, 2 runs (228 to 236 atoms): 258 to 411 s each on 16 vCPUs (AMD EPYC, Intel Xeon)."]}